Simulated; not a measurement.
{"formula": "Sc3HfP4", "space_group": "Cmmm", "property": "electric field gradients and quadrupole couplings", "method": {"name": "r²SCAN", "program": "dft", "known_error": "In our tests on 74 crystals, 83 quadrupole couplings of various elements lay typically 10% from the measured ones, and within 25% four times in five, though small ones can be far off."}, "notes": ["The gradients are for atoms at rest. Vzz is the tensor's principal value of largest size. A coupling is the size of eQVzz/h, for the isotope's tabulated quadrupole moment Q (Stone, IAEA, INDC(NDS)-0833, 2021). A site's number counts its element's sites in the structure's order.", "Spin–orbit coupling is left out, which can move the gradients at and beside Hf. In our tests it moved some heavy elements' by next to nothing, and Bi's in Bi₂Se₃ by over half."], "caution": "Some of these results are doubtful; see the notes after them.", "structure": {"cell": {"a": 7.486, "b": 10.569, "c": 3.736}, "sites": [["Sc", "2a", 0, 0, 0], ["Sc", "4f", 0.25, 0.25, 0.5], ["Hf", "2b", 0.5, 0, 0], ["P", "4h", 0.2524, 0, 0.5], ["P", "4i", 0, 0.2514, 0]], "relaxed_in": "r²SCAN", "starting_structure": "a calculated one from the Alexandria database"}, "values": {"sites": {"Sc1": {"Vzz_1e21_V_per_m2": 0.29, "asymmetry": 0.64, "Vzz_axis": "along a", "isotope": "45Sc", "quadrupole_coupling_size_MHz": 1.52, "highest_NQR_line_MHz": 0.311}, "Sc2": {"Vzz_1e21_V_per_m2": 0.32, "asymmetry": 0.5, "Vzz_axis": "at 30° to its shortest bond (to P)", "isotope": "45Sc", "quadrupole_coupling_size_MHz": 1.7, "highest_NQR_line_MHz": 0.356}, "Hf": {"Vzz_1e21_V_per_m2": 2.11, "asymmetry": 0.73, "isotope": "177Hf", "quadrupole_coupling_size_MHz": 172, "highest_NQR_line_MHz": 34.8}, "P1": {"Vzz_1e21_V_per_m2": -0.2, "asymmetry": 0.51}, "P2": {"Vzz_1e21_V_per_m2": 0.13, "asymmetry": 0.09}}}, "ground_state": {"method": "r²SCAN", "program": "dft", "energy_above_hull_meV_per_atom": 0, "magnetic_order": "none"}, "notes_on_the_results": {"notes": ["At Hf, P1 and P2, a coarser mesh of k-points may change the gradient by up to a quarter, or by 0.04 × 10²¹ V/m² where it is small."]}, "run_times": {"this_property": ["r²SCAN single point with electric field gradients, 2 runs (8 atoms): 11 s (1,296 k-points) and 17 s (2,662 k-points) on 16 vCPUs (AMD EPYC)."]}}